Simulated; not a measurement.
{"formula": "K2PdF5", "space_group": "P4/mmm", "property": "Bader charges", "method": {"name": "r²SCAN, with Bader's analysis of the density", "program": "our DFT code", "known_error": "In our tests on over 100 crystals, our DFT code's and VASP's mean charges of an element differed by 0.01 e in the median, and by about 0.3 e at most, in perchlorates, where our DFT code's match a calculation with all the electrons."}, "notes": ["A Bader charge is not an oxidation state: in a salt it's usually smaller, and in an alloy it also counts how the atoms share the space.", "Our own script averages the atoms' charges, and gives any maximum of the density on a bond between two like atoms of a non-metal or metalloid to those atoms.", "The remaining notes are on the crystal's structure and ground state.", "r²SCAN can choose the wrong magnetic order, or give one to a crystal that really has none."], "caution": "The crystal's structure or ground state is in some doubt; see the notes after the results.", "values": {"mean_charges_e": {"K": 0.92, "Pd": 1.55, "F": -0.68}, "mean_basin_volumes_Å3": {"K": 20.3, "Pd": 11.6, "F": 15.6}}, "structure": {"cell": {"a": 5.817, "c": 4.176}, "sites": [["K", "2e", 0, 0.5, 0.5], ["Pd", "1a", 0, 0, 0], ["F", "1b", 0, 0, 0.5], ["F", "4j", 0.2379, 0.2379, 0]], "relaxed_in": "r²SCAN", "starting_structure": "a calculated one from the Alexandria database"}, "ground_state": {"method": "r²SCAN", "program": "our DFT code", "energy_above_hull_meV_per_atom": 27, "magnetic_order": "antiferromagnetic"}, "notes_on_the_results": {"notes": ["The basins leave out 8% of the cell, where the density is under 0.001 electrons per bohr³.", "The remaining notes are on the crystal's structure and ground state.", "Without a U, the gap in r²SCAN of a compound with moments on an open d shell can be several times too narrow."]}, "run_times": {"this_property": ["Our DFT code, r²SCAN single point with Bader charges (16 atoms, 160 k-points, spin-polarised): 13 s on 16 vCPUs (AMD EPYC)."]}}